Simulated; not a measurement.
{"formula": "MnPd5Cu2", "space_group": "I4/mmm", "property": "relaxed structure and formation energy", "method": {"name": "r²SCAN", "program": "dft", "known_error": "On magnetic metals in our tests, it missed measured formation enthalpies by 0.08 eV per atom and volumes by 2% on average. Its competing phases and elements may have used any of our builds. Put on one zero, their energies agreed within 0.13 meV per atom in nine of ten, but about one magnetic run in fifty ended in another state."}, "notes": ["The hull is built from a list of measured and predicted phases of these elements, in the same method. Most of those were relaxed by a learned potential and then loosely by DFT, which in a few left the potential's cell as it was.", "In our tests the cohesive energies of 22 transition metals missed by 0.4 eV per atom on average, and a compound carries its elements' errors in proportion.", "The states at the Fermi level are averaged over about 0.1 eV.", "A label such as Pd1 counts that element's sites, in the structure's order.", "The formation energy is relative to antiferromagnetic δ-Mn (lower in r²SCAN than its usual form), fcc Pd (ferromagnetic in r²SCAN, unlike the real metal; the moments lower that metal by about 10 meV per Pd atom) and fcc Cu.", "Our list of phases has no other structure of this formula, so none was compared.", "r²SCAN can give a metal moments that are too large, or that the real one lacks, and can choose the wrong order."], "caution": "Some of these results are doubtful; see the notes after them.", "values": {"formation_energy_eV_per_atom": -0.211, "energy_above_hull_meV_per_atom": 34, "cohesive_energy_eV_per_atom": 4.15, "band_gap_eV": 0.0, "states_at_fermi_level_per_eV_per_atom": 0.59, "unenhanced_sommerfeld_coefficient_mJ_per_K2_per_mol_of_atoms": 1.38, "density_g_per_cm3": 10.5, "volume_Å3_per_atom": 14.12, "magnetic_order": "antiferromagnetic", "kind_of_order_is_decided_in_this_method": true, "net_moment_μB_per_formula_unit": 0.0, "dimensions_of_bonding": 3, "is_polar": false, "nearest_neighbours_Å": {"Mn–Pd": 2.68, "Pd–Cu": 2.68, "Pd–Pd": 2.68}, "neighbours": {"Mn": "8 Pd at 2.68 Å and 4 Cu at 2.78 Å [cuboctahedron]", "Pd1": "8 Pd at 2.68 Å and 4 Cu at 2.78 Å [cuboctahedron]", "Pd2": "2 Mn at 2.68 Å, 4 Cu at 2.68 Å and 6 Pd (2 at 2.68 and 4 at 2.78 Å) [cuboctahedron]", "Cu": "10 Pd (8 at 2.68 and 2 at 2.78 Å) and 2 Mn at 2.78 Å [cuboctahedron]"}, "shortest_distances_of_other_pairs_Å": {"Cu–Cu": 3.66}, "lowest_mixture_of_other_formulas": [{"formula": "MnPd6Cu5", "space_group": "P2/m", "share_of_atoms": 0.6, "formation_energy_eV_per_atom": -0.217, "structure_is_from": "OQMD"}, {"formula": "MnPd5", "space_group": "Cmmm", "share_of_atoms": 0.225, "formation_energy_eV_per_atom": -0.261, "structure_is_by_analogy": true}, {"formula": "Mn3Pd11", "space_group": "Cmmm", "share_of_atoms": 0.175, "formation_energy_eV_per_atom": -0.321, "structure_is_from": "our own calculations"}], "energy_above_that_mixture_meV_per_atom": 34}, "structure": {"cell": {"a": 5.558, "c": 7.315}, "sites": [["Mn", "2a", 0, 0, 0], ["Pd", "2b", 0, 0, 0.5], ["Pd", "8f", 0.25, 0.25, 0.25], ["Cu", "4c", 0, 0.5, 0]], "relaxed_in": "r²SCAN", "before_relaxation": {"source": "a calculated one from the Alexandria database", "space_group": "I4/mmm", "cell": {"a": 6.12, "c": 6.255}, "sites": [["Mn", "2a", 0, 0, 0], ["Pd", "2b", 0, 0, 0.5], ["Pd", "8f", 0.25, 0.25, 0.25], ["Cu", "4c", 0, 0.5, 0]]}}, "notes_on_the_results": {"notes": ["DFT reaches this structure both by itself and after a learned potential has taken the relaxation's first steps. No distortion of lower symmetry was looked for, except any that an order of spins or orbitals brings, so the crystal may be unstable against one.", "The crystal's relaxation moved far from the starting structure."]}, "run_times": {"relaxation_and_ground_state": ["The learned potential PET-OMat, first guess at the structure, which DFT may not use (8 atoms): 9 s on 4 vCPUs (AMD EPYC).", "r²SCAN single point, 8 runs (spin-polarised): from 8 s (8 atoms, 72 k-points) to 26 s (8 atoms, 1,024 k-points) on 4 vCPUs (AMD EPYC), summing to 2.1 min.", "r²SCAN single point, 9 runs (spin-polarised): from 11 s (16 atoms, 192 k-points, light settings) to 65 s (32 atoms, 256 k-points) on 16 vCPUs (AMD EPYC), summing to 4.1 min.", "r²SCAN relaxation, 5 runs (spin-polarised): from 6 s (8 atoms, 7×7×7 k-mesh, 2 steps) to 55 s (16 atoms, 512 k-points, 4 steps) on 16 vCPUs (AMD EPYC), summing to 1.7 min.", "r²SCAN relaxation (8 atoms, 5×5×5 k-mesh, spin-polarised, 4 steps): 14 s on 4 vCPUs (AMD EPYC).", "r²SCAN single point with band energies (32 atoms, 256 k-points, bands at 61 k-points, spin-polarised): 94 s on 16 vCPUs (AMD EPYC).", "Together these used 2.1 vCPU-hours."]}}